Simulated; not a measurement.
{"formula": "TiW", "space_group": "Cmmm", "property": "magnetic ground state among collinear orders", "method": {"name": "r²SCAN", "program": "dft", "known_error": "On metals with no moment on V to Ni or in an f shell in our tests, it told rightly whether a magnet has a net moment or is an antiferromagnet in 4 of 7, gave moments to 7 of 18 that have no magnetic order, and made weak magnets' moments several times too large. Its competing phases and elements may have used any of our builds. Put on one zero, their energies agreed within 0.13 meV per atom in nine of ten, but about one magnetic run in fifty ended in another state."}, "notes": ["The moments are spins alone, and a site's is that within a sphere whose radius is about 0.4 of its atom's shortest bond.", "A label such as Ti1 counts that element's sites, in the structure's order.", "The values with spin–orbit coupling rest on a further run, with no atom moved and the spins started along c. All the others leave it out.", "The polarisation is averaged over about 0.1 eV.", "r²SCAN can give a metal moments that are too large, or that the real one lacks, and can choose the wrong order."], "caution": "Some of these results are doubtful; see the notes after them.", "structure": {"cell": {"a": 4.468, "b": 16.172, "c": 4.471}, "sites": [["Ti", "2a", 0, 0, 0], ["Ti", "4i", 0, 0.3977, 0], ["Ti", "4j", 0, 0.1028, 0.5], ["W", "2c", 0.5, 0, 0.5], ["W", "4i", 0, 0.2039, 0], ["W", "4j", 0, 0.2961, 0.5]], "relaxed_in": "r²SCAN", "starting_structure": "a calculated one from the Open Quantum Materials Database"}, "values": {"magnetic_order": "ferromagnetic", "kind_of_order_is_decided_in_this_method": true, "net_moment_μB_per_formula_unit": 0.29, "magnetisation_T": 0.11, "site_moments_μB": {"Ti1": 0.82, "Ti2": 0.19, "Ti3": 0.17, "W1": -0.35, "W2": -0.05}, "spin_polarisation_at_fermi_level_percent": 16, "with_spin_orbit": {"sizes_of_spin_moments_μB": {"Ti": {"from": 0.18, "to": 0.84}, "W": {"from": 0.01, "to": 0.34}}, "net_spin_moment_μB_per_formula_unit": 0.32}, "without_it_on_the_same_k_points": {"sizes_of_spin_moments_μB": {"Ti": {"from": 0.17, "to": 0.82}, "W": {"from": 0.01, "to": 0.35}}, "net_spin_moment_μB_per_formula_unit": 0.31}, "list_of_orders": [{"order": "parallel spins", "energy_meV_per_magnetic_atom": 0}, {"order": "spins opposed in all of the Ti1–W1 pairs at 3.16 Å, none of the Ti1–Ti1 pairs at 4.47 Å and half at 8.39 Å", "energy_meV_per_magnetic_atom": 6.2}, {"order": "spins opposed in all of the Ti1–W1 pairs at 3.16 Å, none of the Ti1–Ti1 pairs at 4.47 Å and all at 8.39 Å", "energy_meV_per_magnetic_atom": 11.1}]}, "ground_state": {"method": "r²SCAN", "program": "dft", "energy_above_hull_meV_per_atom": 77}, "notes_on_the_results": {"notes": ["By their coarse meshes of k-points, the list's energies can be several meV off.", "Another structure of this formula, one from OQMD in space group Cmmm too but with its atoms arranged differently, lies 32 meV per atom below the crystal.", "The opposed moments on W are too small to count in the order's name, and over 0.5 μB they would make it ferrimagnetic.", "This is the lowest state found from ten collinear starts. The list's distances and energies, per magnetic atom, are from rougher runs with fewer k-points, on the structure relaxed from parallel spins. With the full k-points, and relaxed only where that promised a gain, the best other state of short period (spins opposed in all of the Ti1–W1 pairs at 3.16 Å, none of Ti1–Ti1 at 4.47 Å and all at 8.39 Å) lies 4.7 meV per magnetic atom higher. An order that turns over less often, as with two layers up and two down, or unevenly, as with one spin in four, lies closer to parallel spins, at +2.8 meV per magnetic atom with the full k-points, but isn't counted as the best other state. The list leaves out further states, from +63 up. The atoms that count as magnetic here are 1/5 of the Ti."]}}